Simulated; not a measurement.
{"formula": "AgTe", "space_group": "Pnma", "property": "relaxed structure and ground state", "method": {"name": "BLYP", "program": "dft", "in_general": "The crystal is relaxed with density functional theory in a plane-wave PAW code, using BLYP, a GGA functional, with spin. DFT starts from a learned potential's guess (PET-MAD or PET-OMat) where that lies near the starting structure, and from the starting structure too where the guess goes far. A few collinear magnetic orders are tried wherever a moment survives, and the relaxation keeps the starting symmetry unless such an order lowers it. All this is at 0 K, for perfectly ordered crystals, without zero-point energy, spin–orbit coupling, a Hubbard U or long-range dispersion forces."}, "structure": {"cell": {"a": 24.118, "b": 9.082, "c": 5.011}, "sites": [["Ag", "4c", 0.0358, 0.25, 0.118], ["Ag", "4c", 0.2861, 0.25, 0.4135], ["Ag", "8d", 0.0872, -0.0101, 0.3988], ["Te", "4c", 0.2223, 0.25, 0.9089], ["Te", "4c", 0.4872, 0.25, 0.8849], ["Te", "8d", 0.145, 0.0086, -0.0989]], "relaxed_in": "BLYP", "starting_structure": "a measured one from the Crystallography Open Database", "before_relaxation": {"space_group": "Pnma", "cell": {"a": 20.1, "b": 8.882, "c": 4.614}, "sites": [["Ag", "4c", 0.0513, 0.25, 0.1669], ["Ag", "4c", 0.3442, 0.25, 0.2433], ["Ag", "8d", 0.0656, 0.0201, 0.6499], ["Te", "4c", 0.2368, 0.25, 0.851], ["Te", "4c", 0.4664, 0.25, 0.8417], ["Te", "8d", 0.1578, 0.0228, 0.0999]]}}, "values": {"volume_Å3_per_atom": 34.3, "density_g_per_cm3": 5.7, "formation_energy_eV_per_atom": -0.087, "band_gap_eV": 0.0, "magnetic_order": "none"}, "measured": ["The calculation began from the structure of COD 9003495 (Bindi et al., American Mineralogist 89, 1043, 2004)."], "notes_on_the_results": {"notes": ["Relaxed AgTe: space group Pnma, 32 atoms in the primitive cell, 34.30 Å³ per atom, 5.70 g/cm³", "Neighbours: Ag1 has 4 Te (1 at 2.75, 1 at 2.78 and 2 at 3.59 Å) and 2 Ag at 3.02 Å [AgTe₄, with angles of 75, 92, 126 and 130°]. Ag2 has 4 Te (2 at 2.88, 1 at 2.92 and 1 at 2.96 Å) [AgTe₄ tetrahedron, angles 106 to 117°]. Ag3 has 4 Te (3 at 2.82 to 2.88 and 1 at 3.55 Å) and 1 Ag at 3.02 Å [AgTe₄, with angles of 91 to 124°]. Te1 has 2 Te at 2.88 Å and 2 Ag at 2.92 and 2.96 Å. Te2 has 6 Ag (4 at 2.75 to 2.82 and 2 at 3.55 Å). Te3 has 4 Ag (1 at 2.86, 2 at 2.88 and 1 at 3.59 Å) and 1 Te at 2.88 Å.", "DFT ends in this structure from a learned potential's guess, which lay near the starting structure.", "Formation energy: −0.087 eV per atom, from fcc Ag (space group Fm-3m) and trigonal Te (space group P3_121).", "Magnetism: no moments. No lower state came from starting with parallel spins.", "Band gap (BLYP): none, or under 0.05 eV, as the valence and conduction bands touch or nearly do. They are at most 0.01 eV apart, and the search goes no further. The density of states at the Fermi level, averaged over about 0.1 eV, is 0.03 per eV per atom."]}, "run_times": {"this_calculation": ["The learned potential PET-MAD, first guess at the structure, which DFT may not use (32 atoms): 17 s on 4 vCPUs (Intel Xeon).", "BLYP single point, 2 runs (32 atoms): 34 s (30 k-points, light settings) and 74 s (12 k-points, spin-polarised) on 4 vCPUs (Intel Xeon).", "BLYP single point, 3 runs (32 atoms): from 21 s (30 k-points, spin-polarised, light settings) to 27 s (100 k-points) on 16 vCPUs (AMD EPYC), summing to 72 s.", "BLYP relaxation, 2 runs (32 atoms): 19 s (36 k-points, 2 steps) and 73 s (24 k-points, 14 steps) on 16 vCPUs (AMD EPYC).", "BLYP single point with band energies, 3 runs (32 atoms, 48 k-points): from 32 s (bands at 7 k-points) to 1.9 min (bands at 65 k-points) on 16 vCPUs (Intel Xeon), summing to 3.2 min.", "Together these used 1.7 vCPU-hours."]}}